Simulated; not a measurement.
{"material": "amorphous SiO₂/largely crystalline HfO₂ with an oxide layer of 75% Eu and 25% Pr", "family": "dipole layers between amorphous silica and largely crystalline hafnia", "design": {"dopant": "Eu", "codopant": "Pr", "share": 25}, "added_cations_1e14_per_cm2": {"Eu": 5.44, "Pr": 1.81}, "method": "Learned potentials made this structure. NEP89 quenched the two films, and PET-MAD relaxed them, and then, with every mass set to 25 u, melted the middle of the stack at 5000 K, held it at 3200 K for 4.5 ps, cooled it to 1400 K in 9 ps and then to 100 K, and relaxed it. r²SCAN in VASP at 420 eV (PAW, Γ point, dipole correction) then relaxed it for up to 12 steps, towards 0.12 eV/Å. Atoms tagged 0 stayed where the potentials put them, and those tagged 2 moved as one body. A threshold shift is the vacuum step of a blank, which is the same stack with a layer of HfO₂, less this stack's. The learned potential is poor for open 4f shells, so it melted Y in place of Eu, and only the DFT relaxation tells the two apart. There Eu is trivalent, with its 4f electrons held in the core, so their levels are left out of the gap. The learned potential is poor for open 4f shells, so it melted La in place of Pr, and only the DFT relaxation tells the two apart. There Pr is trivalent, with its 4f electrons held in the core, so their levels are left out of the gap. Our DFT code has no PAW file of Eu, Gd or Yb with 4f in the core, so VASP calculated these cells. The undoped ones are our DFT code's.", "check_against_measurements": "This method missed its check: for six elements, differences between mean shifts were 0.32 V off, where 0.25 was allowed and predicting no change gives 0.44. That supports a large change's direction, and not its size. The other quantities are unchecked. No measured shift was compared for Eu. No measured shift was compared for Pr.", "limits": "There is no silicon channel, gate metal or fixed charge, and the layer was put at the interface by hand. The potentials have no explicit long-range electrostatics. PET-MAD's energies favour large dipoles more than r²SCAN's do, so it probably exaggerates differences between layers. The slab's free faces can set its gap. The melt's height is fixed by an assumed volume for each oxide, which the added thickness mostly repeats.", "note": "This is one small glass. Its step scatters from glass to glass by 0.6 to 1.2 V, depending on the layer, so only the mean of many is a prediction. A state's shares are of its weight inside VASP's PAW spheres, and another division would give other shares.", "caution": "Some of these results are doubtful; see the notes after them.", "zero_of_the_shifts": "The blank only adds HfO₂ to HfO₂, which should shift nothing, yet its vacuum step lies 0.26 ± 0.05 V from that of the stack with no layer, for an unknown cause. So the zero of these shifts is unsure by about that much, and those from the blank were mostly more negative than the measured ones.", "threshold_shift_of_all_cells_V": {"mean": -0.383, "standard_error": 0.066, "cells": 128, "mean_from_the_stack_with_no_layer": -0.118}, "r2SCAN": {"vacuum_step_hafnia_less_silica_eV": -0.855, "slab_gap_eV": 4.205, "highest_filled_state_shares": {"O": 0.82, "Si": 0.0, "Hf": 0.09, "Pr": 0.0, "Eu": 0.09}, "lowest_empty_state_shares": {"O": 0.2, "Si": 0.02, "Hf": 0.35, "Pr": 0.22, "Eu": 0.22}, "threshold_shift_V": -0.247, "largest_force_left_eV_per_angstrom": 0.275, "dopants": {"Eu": {"effective_coordination_number": 5.59, "oxygen_bond_angstrom": 2.322, "share_of_its_oxygens_on_Si": 0.61, "share_of_its_oxygens_on_Hf": 0.55}, "Pr": {"effective_coordination_number": 5.62, "oxygen_bond_angstrom": 2.46, "share_of_its_oxygens_on_Si": 0.71, "share_of_its_oxygens_on_Hf": 0.43}}, "Si_O_Si_bridges": 38, "oxygens_on_one_Si": 20, "O_O_bonds": 0}, "structure_from_the_learned_potentials": {"cell_angstrom": [10.5, 10.5, 29.0], "elements": "O Si O Si O O Si Si O Si O Si O O O O Si O O O O Si Si O O O Si O O O O O Si O O O O Si O O O O Si O O Si Si Si O O O Si O O Si O O O O O O Si Si O O O O O Si Si Si Si O O O O O Hf O Hf O Hf O O O O Hf O O O Hf O O O Hf Hf O O O O O Hf O O O Hf O O O O O Hf Hf Hf Hf Hf Hf O O Hf O O O O Hf Hf O Hf O O Hf O Hf O O O O Hf Hf Hf O O O O O O O O Pr Eu O O O O O O Eu Eu Eu O Eu Pr O Eu", "tags": "11000111100000111010100001100110101010001001010000001100100111111111110012121112111122121221121111122122122212211212212221221212222211112212121111111111111111111111", "positions_angstrom": [[1.653, 9.185, 13.937], [7.487, 3.547, 10.857], [5.775, 4.204, 5.532], [0.482, 7.724, 6.176], [7.397, 4.171, 7.542], [3.1, 3.939, 9.934], [5.51, 10.019, 11.172], [1.638, 7.937, 14.992], [8.013, 8.645, 16.097], [7.151, 4.893, 6.096], [1.87, 5.605, 8.411], [2.647, 4.184, 8.421], [4.549, 8.046, 6.434], [10.038, 4.964, 7.407], [6.92, 2.645, 9.628], [7.59, 5.091, 10.185], [6.612, 6.387, 9.709], [0.224, 9.252, 5.631], [7.74, 7.56, 9.535], [6.677, 8.81, 7.546], [5.305, 1.039, 11.566], [1.114, 0.074, 6.084], [10.056, 5.0, 5.776], [2.691, 8.866, 8.337], [0.391, 0.531, 7.452], [1.943, 7.902, 10.651], [2.608, 4.058, 11.471], [0.072, 7.45, 7.751], [1.223, 1.496, 5.303], [10.395, 6.058, 9.975], [8.501, 0.054, 11.956], [8.544, 4.627, 5.272], [2.698, 9.207, 9.94], [0.797, 4.043, 5.296], [1.663, 2.75, 11.524], [3.434, 2.932, 5.587], [6.65, 9.881, 9.984], [5.918, 7.465, 7.065], [4.088, 4.281, 7.686], [10.306, 6.548, 5.294], [5.936, 4.533, 16.457], [8.363, 1.619, 7.637], [0.286, 5.98, 8.432], [6.658, 3.849, 12.202], [2.669, 10.062, 6.137], [8.256, 10.25, 15.917], [9.507, 0.617, 8.26], [7.537, 9.067, 8.892], [5.611, 6.534, 8.357], [2.092, 7.518, 6.124], [8.942, 9.605, 8.364], [4.738, 3.371, 6.49], [8.852, 2.777, 11.38], [9.846, 1.08, 9.766], [7.131, 2.637, 8.027], [1.788, 3.089, 7.549], [10.356, 7.374, 12.193], [5.706, 2.26, 7.26], [6.842, 6.506, 6.128], [5.023, 8.647, 15.943], [4.218, 9.14, 10.512], [9.386, 1.207, 11.326], [7.309, 4.233, 15.579], [5.768, 6.578, 11.08], [1.85, 5.545, 11.658], [2.852, 1.078, 13.085], [5.527, 9.158, 12.594], [2.125, 0.124, 10.544], [1.842, 1.157, 11.836], [0.817, 6.741, 11.133], [1.808, 2.898, 5.912], [3.081, 8.616, 6.771], [0.134, 7.384, 15.082], [1.933, 8.975, 23.724], [9.114, 5.299, 20.13], [5.433, 8.973, 23.72], [5.59, 6.733, 13.972], [0.356, 6.398, 19.539], [5.354, 0.381, 20.009], [3.684, 2.576, 23.287], [5.492, 5.482, 20.073], [1.42, 9.183, 18.272], [7.03, 9.054, 18.821], [3.354, 10.185, 18.094], [3.686, 4.045, 21.896], [7.185, 4.044, 21.905], [3.759, 6.444, 19.489], [1.942, 6.532, 23.669], [6.833, 2.841, 14.932], [0.183, 4.048, 21.908], [7.183, 2.571, 23.291], [4.342, 1.885, 15.276], [4.909, 8.143, 19.906], [8.933, 6.531, 23.676], [5.142, 9.155, 17.954], [0.209, 1.334, 19.651], [1.823, 10.491, 20.066], [10.267, 7.924, 18.311], [7.929, 5.492, 14.8], [1.937, 3.724, 23.716], [7.187, 1.319, 21.705], [5.476, 2.399, 16.806], [3.692, 6.574, 21.71], [0.176, 1.322, 21.71], [5.818, 0.56, 17.473], [5.436, 5.163, 22.193], [0.181, 9.294, 21.911], [7.186, 6.572, 21.714], [8.311, 0.652, 17.275], [3.682, 9.294, 21.904], [8.931, 3.723, 23.724], [8.282, 4.182, 18.638], [1.954, 3.923, 18.034], [3.685, 7.825, 23.297], [3.522, 1.193, 19.506], [0.183, 7.827, 23.304], [8.933, 5.164, 22.2], [3.933, 2.625, 18.078], [5.435, 1.28, 23.656], [7.184, 7.824, 23.301], [3.682, 1.319, 21.705], [9.769, 2.789, 18.676], [7.186, 9.291, 21.906], [5.435, 6.53, 23.67], [6.391, 8.781, 14.379], [0.182, 2.576, 23.294], [3.238, 5.398, 17.672], [5.434, 10.407, 22.187], [0.185, 6.574, 21.719], [8.931, 8.975, 23.728], [1.932, 10.411, 22.193], [5.431, 3.722, 23.717], [6.689, 7.138, 19.602], [2.086, 7.686, 19.441], [8.573, 3.9, 16.61], [0.282, 5.214, 17.914], [1.932, 1.284, 23.661], [8.932, 10.411, 22.194], [7.218, 0.67, 19.14], [1.936, 5.164, 22.194], [2.001, 5.216, 20.017], [8.93, 1.281, 23.668], [8.994, 0.26, 20.053], [7.736, 6.114, 18.15], [9.686, 0.162, 15.191], [3.802, 4.122, 12.532], [1.895, 2.537, 19.558], [2.014, 8.686, 16.427], [3.92, 7.08, 12.41], [7.384, 6.109, 12.74], [2.812, 6.866, 14.638], [1.465, 2.749, 16.456], [0.533, 0.456, 17.832], [7.984, 8.036, 13.454], [7.056, 0.097, 14.865], [5.208, 7.044, 17.922], [5.152, 2.423, 13.185], [9.837, 9.25, 13.24], [9.919, 2.037, 16.532], [6.924, 2.705, 18.655], [4.538, 6.325, 16.013], [2.504, 0.574, 15.339], [0.275, 0.842, 12.239], [9.174, 6.831, 16.52]]}, "structure_after_r2SCAN": {"cell_angstrom": [10.5, 10.5, 29.0], "elements": "O Si O Si O O Si Si O Si O Si O O O O Si O O O O Si Si O O O Si O O O O O Si O O O O Si O O O O Si O O Si Si Si O O O Si O O Si O O O O O O Si Si O O O O O Si Si Si Si O O O O O Hf O Hf O Hf O O O O Hf O O O Hf O O O Hf Hf O O O O O Hf O O O Hf O O O O O Hf Hf Hf Hf Hf Hf O O Hf O O O O Hf Hf O Hf O O Hf O Hf O O O O Hf Hf Hf O O O O O O O O Pr Eu O O O O O O Eu Eu Eu O Eu Pr O Eu", "tags": "11000111100000111010100001100110101010001001010000001100100111111111110012121112111122121221121111122122122212211212212221221212222211112212121111111111111111111111", "positions_angstrom": [[1.571, 9.255, 13.834], [7.474, 3.546, 10.825], [5.775, 4.204, 5.532], [0.482, 7.724, 6.176], [7.397, 4.171, 7.542], [3.107, 3.956, 9.933], [5.413, 9.972, 11.12], [1.574, 7.965, 14.837], [7.9, 8.579, 15.979], [7.151, 4.893, 6.096], [1.87, 5.605, 8.411], [2.647, 4.184, 8.421], [4.549, 8.046, 6.434], [10.038, 4.964, 7.407], [6.915, 2.618, 9.62], [7.599, 5.072, 10.133], [6.639, 6.376, 9.668], [0.224, 9.252, 5.631], [7.777, 7.543, 9.497], [6.677, 8.81, 7.546], [5.156, 1.006, 11.403], [1.114, 0.074, 6.084], [10.056, 5.0, 5.776], [2.691, 8.866, 8.337], [0.391, 0.531, 7.452], [1.795, 7.92, 10.649], [2.574, 4.069, 11.458], [0.072, 7.45, 7.751], [1.223, 1.496, 5.303], [10.35, 6.003, 9.954], [8.43, 0.148, 11.844], [8.544, 4.627, 5.272], [2.619, 9.184, 9.938], [0.797, 4.043, 5.296], [1.627, 2.762, 11.465], [3.434, 2.932, 5.587], [6.596, 9.804, 9.983], [5.918, 7.465, 7.065], [4.088, 4.281, 7.686], [10.306, 6.548, 5.294], [5.857, 4.444, 16.264], [8.363, 1.619, 7.637], [0.286, 5.98, 8.432], [6.625, 3.817, 12.15], [2.669, 10.062, 6.137], [8.121, 10.19, 15.805], [9.507, 0.617, 8.26], [7.537, 9.067, 8.892], [5.611, 6.534, 8.357], [2.092, 7.518, 6.124], [8.942, 9.605, 8.364], [4.738, 3.371, 6.49], [8.88, 2.855, 11.338], [9.871, 1.131, 9.735], [7.131, 2.637, 8.027], [1.788, 3.089, 7.549], [10.171, 7.235, 12.155], [5.706, 2.26, 7.26], [6.842, 6.506, 6.128], [4.904, 8.615, 15.846], [4.137, 9.044, 10.495], [9.376, 1.28, 11.279], [7.268, 4.17, 15.463], [5.815, 6.581, 11.032], [1.813, 5.55, 11.626], [2.818, 1.105, 13.048], [5.412, 9.149, 12.552], [2.087, 0.118, 10.525], [1.812, 1.169, 11.804], [0.732, 6.704, 11.13], [1.808, 2.898, 5.912], [3.081, 8.616, 6.771], [0.077, 7.397, 14.932], [1.868, 8.847, 23.528], [9.088, 5.182, 19.957], [5.368, 8.845, 23.524], [5.592, 6.714, 13.869], [0.323, 6.282, 19.36], [5.257, 0.236, 19.829], [3.619, 2.448, 23.09], [5.437, 5.37, 19.9], [1.339, 9.099, 18.137], [6.95, 8.971, 18.673], [3.26, 10.13, 17.925], [3.621, 3.917, 21.699], [7.121, 3.916, 21.708], [3.707, 6.334, 19.319], [1.877, 6.404, 23.472], [6.948, 2.693, 14.913], [0.118, 3.92, 21.711], [7.118, 2.443, 23.094], [4.326, 1.814, 15.218], [4.837, 8.041, 19.778], [8.868, 6.403, 23.479], [5.044, 9.09, 17.848], [0.101, 1.241, 19.456], [1.732, 10.376, 19.885], [10.21, 7.835, 18.198], [7.908, 5.402, 14.656], [1.872, 3.596, 23.52], [7.122, 1.191, 21.508], [5.449, 2.316, 16.733], [3.627, 6.446, 21.514], [0.111, 1.194, 21.513], [5.739, 0.464, 17.35], [5.371, 5.035, 21.996], [0.116, 9.166, 21.714], [7.121, 6.444, 21.517], [8.212, 0.578, 17.17], [3.617, 9.165, 21.707], [8.866, 3.595, 23.528], [8.108, 4.106, 18.561], [1.924, 3.818, 17.898], [3.62, 7.697, 23.1], [3.432, 1.101, 19.35], [0.118, 7.699, 23.107], [8.868, 5.036, 22.004], [3.869, 2.534, 17.966], [5.37, 1.152, 23.46], [7.119, 7.696, 23.104], [3.617, 1.191, 21.508], [9.603, 2.705, 18.572], [7.121, 9.163, 21.71], [5.37, 6.401, 23.473], [6.287, 8.703, 14.32], [0.117, 2.448, 23.098], [3.198, 5.278, 17.531], [5.37, 10.279, 21.991], [0.121, 6.446, 21.522], [8.866, 8.847, 23.532], [1.867, 10.283, 21.997], [5.366, 3.594, 23.52], [6.605, 7.082, 19.47], [2.048, 7.563, 19.217], [8.5, 3.974, 16.57], [0.297, 5.128, 17.736], [1.867, 1.156, 23.464], [8.867, 10.283, 21.998], [7.142, 0.548, 19.01], [1.872, 5.036, 21.998], [1.955, 5.093, 19.846], [8.865, 1.153, 23.471], [8.929, 0.127, 19.888], [7.626, 6.038, 18.064], [9.539, 0.118, 15.068], [3.759, 4.153, 12.524], [1.791, 2.41, 19.378], [1.959, 8.654, 16.293], [3.937, 7.014, 12.285], [7.574, 6.141, 12.591], [2.737, 6.909, 14.416], [1.415, 2.648, 16.315], [0.443, 0.37, 17.654], [7.907, 8.108, 13.344], [6.913, 0.039, 14.765], [5.126, 6.986, 17.794], [5.124, 2.347, 13.122], [9.77, 9.29, 13.134], [9.782, 2.039, 16.341], [6.803, 2.591, 18.523], [4.435, 6.25, 15.853], [2.442, 0.562, 15.333], [0.237, 0.889, 12.201], [9.123, 6.716, 16.398]]}, "notes_on_the_results": {"known_limit": "Where our DFT code holds a lanthanide's 4f shell in the core, it uses pslibrary's PAW files with an added f projector. That projector was set by agreement with VASP, so a repeat in VASP isn't wholly independent. "}, "run_times": ["melt and quench of 2 cells with the learned potential PET-MAD, 64 runs (164 atoms): 2,054 to 5,279 s each on 4 vCPUs (AMD EPYC, Intel Xeon).", "r²SCAN relaxation in VASP, 128 runs (164 atoms): 1,186 to 5,922 s each on 16 vCPUs (AMD EPYC, Intel Xeon).", "HSE06 single point in VASP, 4 runs (164 atoms): 1,214 to 2,394 s each on 16 vCPUs (AMD EPYC)."]}